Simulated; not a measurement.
{"series": "CH3CH2CHC* → CH3CHCHC* + H*, on the clean faces of conductors", "what_changes": "the face", "about": "These values are gathered from the members' own records, and the series may have further members that aren't given here. A pair of members is compared in the methods that have both. The methods disagree on it if two put it in opposite orders, each by more than any stated margin, and it's otherwise too close to tell if one is within that margin. Signs are counted likewise. A percentage is null where the mean size is within the margin. Agreement between methods doesn't show that they're right.", "quantities": [{"quantity": "the reaction's energy, in eV", "methods_and_checks": ["Plane-wave PAW DFT. rev-vdW-DF2 made the structures and vibrations, from starts that learned potentials proposed, and r²SCAN+rVV10, optB88-vdW and RPBE are single points on those structures. optB88-vdW is close kin to rev-vdW-DF2, so their agreement shows little, and RPBE has no dispersion, so it binds large fragments too weakly. A star marks what is adsorbed. Each fragment is alone in its cell on a clean face, where a film that grows is crowded and rough. Energies are electronic, with no zero-point energy unless they say so. Against 9 binding energies of H, O and small molecules on Ru, Rh and Ir, derived from measurements, the mean absolute error was 0.33 eV (29% of the mean size) in rev-vdW-DF2, 0.49 (43%) in r²SCAN+rVV10, 0.33 (29%) in optB88-vdW and 0.29 (25%) in RPBE. In rev-vdW-DF2, all of them were too strong. RPBE's error is mostly that of NH₃ and two alkanes, which it binds too weakly or not at all. In rev-vdW-DF2, 7 differences between them of over 0.2 eV (0.61 on average) were 25% off, and 100% had the right sign. So rev-vdW-DF2 missed our pass mark (0.2 eV and 25%, with differences under 50% off and 85% right in sign). Trends between faces are barely tested. No measured case had a halogen, a precursor or a large ligand, or was on Mo or a compound."], "members": [{"member": "Al₃Sc(111)", "rev-vdW-DF2": 0.2, "r²SCAN+rVV10": 0.24, "optB88-vdW": 0.2, "RPBE": 0.42}, {"member": "Al₃Ti(110)", "rev-vdW-DF2": 0.28, "r²SCAN+rVV10": 0.31, "optB88-vdW": 0.29, "RPBE": 0.49}, {"member": "C49-TiSi₂(021)", "rev-vdW-DF2": -0.22, "r²SCAN+rVV10": -0.23, "optB88-vdW": -0.19, "RPBE": 0.15}, {"member": "C54-TiSi₂(111)", "rev-vdW-DF2": 0.27, "r²SCAN+rVV10": 0.28, "optB88-vdW": 0.31, "RPBE": 0.53}, {"member": "C54-TiSi₂(131)", "rev-vdW-DF2": 0.0, "r²SCAN+rVV10": 0.09, "optB88-vdW": 0.05, "RPBE": 0.25}, {"member": "Co(0001)", "rev-vdW-DF2": 0.0, "r²SCAN+rVV10": -0.1, "optB88-vdW": 0.12, "RPBE": 0.36}, {"member": "CoSi(100)", "rev-vdW-DF2": 0.1, "r²SCAN+rVV10": 0.06, "optB88-vdW": 0.14, "RPBE": 0.32}, {"member": "CoSi₂(110)", "rev-vdW-DF2": 0.2, "r²SCAN+rVV10": -0.16, "optB88-vdW": 0.43, "RPBE": 0.62}, {"member": "CoSi₂(111)", "rev-vdW-DF2": 0.05, "r²SCAN+rVV10": -0.11, "optB88-vdW": 0.12, "RPBE": 0.28}, {"member": "CsCl-type RuSi(110)", "rev-vdW-DF2": 0.29, "r²SCAN+rVV10": 0.26, "optB88-vdW": 0.37, "RPBE": 0.49}, {"member": "HfSi(210)", "rev-vdW-DF2": 0.01, "r²SCAN+rVV10": 0.02, "optB88-vdW": 0.04, "RPBE": 0.13}, {"member": "Ir(100)", "rev-vdW-DF2": -0.34, "r²SCAN+rVV10": -0.5, "optB88-vdW": -0.3, "RPBE": -0.12}, {"member": "Ir(111)", "rev-vdW-DF2": 0.01, "r²SCAN+rVV10": -0.06, "optB88-vdW": 0.07, "RPBE": 0.26}, {"member": "Ir(211)", "rev-vdW-DF2": -0.6, "r²SCAN+rVV10": -0.72, "optB88-vdW": -0.47, "RPBE": -0.28}, {"member": "IrAl(110)", "rev-vdW-DF2": 0.07, "r²SCAN+rVV10": -0.05, "optB88-vdW": 0.16, "RPBE": 0.43}, {"member": "Mo(110)", "rev-vdW-DF2": -0.54, "r²SCAN+rVV10": -0.6, "optB88-vdW": -0.46, "RPBE": -0.29}, {"member": "Mo₃Si(110)", "rev-vdW-DF2": 0.23, "r²SCAN+rVV10": 0.18, "optB88-vdW": 0.33, "RPBE": 0.44}, {"member": "NbSi₂(10-12)", "rev-vdW-DF2": -0.2, "r²SCAN+rVV10": -0.36, "optB88-vdW": -0.19, "RPBE": -0.09}, {"member": "Ni(111)", "rev-vdW-DF2": 0.09, "r²SCAN+rVV10": 0.18, "optB88-vdW": 0.16, "RPBE": 0.38}, {"member": "NiAl(110)", "rev-vdW-DF2": 0.37, "r²SCAN+rVV10": 0.22, "optB88-vdW": 0.44, "RPBE": 0.56}, {"member": "NiSi(010)", "rev-vdW-DF2": -0.24, "r²SCAN+rVV10": -0.41, "optB88-vdW": -0.21, "RPBE": -0.03}, {"member": "NiSi(111)", "rev-vdW-DF2": 0.05, "r²SCAN+rVV10": -0.01, "optB88-vdW": 0.06, "RPBE": 0.19}, {"member": "Ni₂Al₃(10-11)", "rev-vdW-DF2": 0.08, "r²SCAN+rVV10": 0.06, "optB88-vdW": 0.02, "RPBE": 0.0}, {"member": "Pt(111)", "rev-vdW-DF2": 0.07, "r²SCAN+rVV10": -0.05, "optB88-vdW": 0.18, "RPBE": 0.34}, {"member": "Rh(100)", "rev-vdW-DF2": -0.16, "r²SCAN+rVV10": -0.27, "optB88-vdW": -0.11, "RPBE": 0.01}, {"member": "Rh(111)", "rev-vdW-DF2": 0.02, "r²SCAN+rVV10": -0.05, "optB88-vdW": 0.1, "RPBE": 0.26}, {"member": "Rh(211)", "rev-vdW-DF2": -0.46, "r²SCAN+rVV10": -0.54, "optB88-vdW": -0.38, "RPBE": -0.31}, {"member": "RhAl(110)", "rev-vdW-DF2": 0.13, "r²SCAN+rVV10": 0.05, "optB88-vdW": 0.22, "RPBE": 0.48}, {"member": "Ru(0001)", "rev-vdW-DF2": -0.2, "r²SCAN+rVV10": -0.31, "optB88-vdW": -0.07, "RPBE": 0.07}, {"member": "Ru(10-11)", "rev-vdW-DF2": -0.5, "r²SCAN+rVV10": -0.62, "optB88-vdW": -0.41, "RPBE": -0.32}, {"member": "Ru(10-15)", "rev-vdW-DF2": -0.6, "r²SCAN+rVV10": -0.67, "optB88-vdW": -0.56, "RPBE": -0.49}, {"member": "RuAl(100)", "rev-vdW-DF2": -0.05, "r²SCAN+rVV10": 0.16, "optB88-vdW": -0.14, "RPBE": 0.06}, {"member": "RuAl(110)", "rev-vdW-DF2": -0.26, "r²SCAN+rVV10": -0.4, "optB88-vdW": -0.18, "RPBE": -0.05}, {"member": "ScSi(010)", "rev-vdW-DF2": -0.03, "r²SCAN+rVV10": -0.02, "optB88-vdW": -0.07, "RPBE": -0.03}, {"member": "TiN(100)", "rev-vdW-DF2": 0.91, "r²SCAN+rVV10": 0.7, "optB88-vdW": 0.82, "RPBE": 1.13}, {"member": "TiSi(210)", "rev-vdW-DF2": -0.03, "r²SCAN+rVV10": -0.04, "optB88-vdW": 0.0, "RPBE": 0.08}, {"member": "W(110)", "rev-vdW-DF2": -0.56, "r²SCAN+rVV10": -0.7, "optB88-vdW": -0.46, "RPBE": -0.33}, {"member": "ZrSi₂(021)", "rev-vdW-DF2": -0.36, "r²SCAN+rVV10": -0.46, "optB88-vdW": -0.31, "RPBE": -0.14}, {"member": "hexagonal MoSi₂(10-11)", "rev-vdW-DF2": 0.17, "r²SCAN+rVV10": -0.02, "optB88-vdW": 0.26, "RPBE": 0.39}, {"member": "tetragonal MoSi₂(110)", "rev-vdW-DF2": 0.05, "r²SCAN+rVV10": 0.08, "optB88-vdW": 0.08, "RPBE": 0.28}, {"member": "tetragonal WSi₂(112)", "rev-vdW-DF2": -0.65, "r²SCAN+rVV10": -0.79, "optB88-vdW": -0.64, "RPBE": -0.69}, {"member": "γ-TiAl(110)", "rev-vdW-DF2": -0.13, "r²SCAN+rVV10": -0.17, "optB88-vdW": -0.12, "RPBE": -0.06}, {"member": "η₂-CuAl(001)", "rev-vdW-DF2": 0.19, "r²SCAN+rVV10": 0.26, "optB88-vdW": 0.13, "RPBE": 0.24}, {"member": "θ-CuAl₂(001)", "rev-vdW-DF2": 0.21, "r²SCAN+rVV10": 0.36, "optB88-vdW": 0.13, "RPBE": 0.31}, {"member": "θ-CuAl₂(101)", "rev-vdW-DF2": 0.3, "r²SCAN+rVV10": 0.1, "optB88-vdW": 0.35, "RPBE": 0.46}], "agreement": {"margin": 0.05, "all methods but RPBE": {"on_each_member's_sign": {"agree": 28, "disagree": 5, "too_close_to_tell": 12}, "on_each_pair's_order": {"agree": 723, "disagree": 92, "too_close_to_tell": 175}}, "all methods": {"on_each_member's_sign": {"agree": 23, "disagree": 7, "too_close_to_tell": 15}, "on_each_pair's_order": {"agree": 686, "disagree": 119, "too_close_to_tell": 185}}, "r²SCAN+rVV10 against rev-vdW-DF2": {"on_each_member's_sign": {"agree": 29, "disagree": 1, "too_close_to_tell": 15}, "on_each_pair's_order": {"agree": 773, "disagree": 50, "too_close_to_tell": 167}, "mean_difference": -0.0673, "mean_absolute_difference_as_percent_of_the_mean_size": 43.0, "mean_absolute_difference_in_changes_between_members_as_percent_of_their_mean_size": 33.2}, "optB88-vdW against rev-vdW-DF2": {"on_each_member's_sign": {"agree": 33, "disagree": 0, "too_close_to_tell": 12}, "on_each_pair's_order": {"agree": 819, "disagree": 9, "too_close_to_tell": 162}, "mean_difference": 0.0464, "mean_absolute_difference_as_percent_of_the_mean_size": 28.0, "mean_absolute_difference_in_changes_between_members_as_percent_of_their_mean_size": 19.8}, "RPBE against rev-vdW-DF2": {"on_each_member's_sign": {"agree": 28, "disagree": 2, "too_close_to_tell": 15}, "on_each_pair's_order": {"agree": 782, "disagree": 31, "too_close_to_tell": 177}, "mean_difference": 0.199, "mean_absolute_difference_as_percent_of_the_mean_size": 87.8, "mean_absolute_difference_in_changes_between_members_as_percent_of_their_mean_size": 33.3}}}, {"quantity": "the barrier, as the rise from the reactants to the highest of them, the top and the products, in eV", "methods_and_checks": ["Plane-wave PAW DFT. rev-vdW-DF2 made the structures and vibrations, from starts that learned potentials proposed, and r²SCAN+rVV10, optB88-vdW and RPBE are single points on those structures. optB88-vdW is close kin to rev-vdW-DF2, so their agreement shows little, and RPBE has no dispersion, so it binds large fragments too weakly. A star marks what is adsorbed. Each fragment is alone in its cell on a clean face, where a film that grows is crowded and rough. Energies are electronic, with no zero-point energy unless they say so. Against 15 barriers of small molecules on Ru, Rh, Ir and NiAl, derived from measurements (three are those of functionals that match molecular beams, one of them RPBE), the mean absolute error was 0.41 eV (46% of the mean size) in rev-vdW-DF2, 0.50 (55%) in r²SCAN+rVV10, 0.35 (39%) in optB88-vdW and 0.16 (18%) in RPBE. On average rev-vdW-DF2 put the 7 from the gas 0.56 eV (77%) too low, the 5 splittings on the surface 0.29 eV (31%) too low and the 3 recombinations 0.28 eV (22%) too high. In rev-vdW-DF2, 29 differences between them of over 0.2 eV (0.87 on average) were 58% off, and 86% had the right sign. So rev-vdW-DF2 missed our pass mark (0.2 eV and 25%, with differences under 50% off and 85% right in sign). RPBE met it. Trends between faces are barely tested. No measured case had a halogen, a precursor or a large ligand, or was on Mo or a silicide."], "members": [{"member": "Al₃Sc(111)", "rev-vdW-DF2": 0.61, "r²SCAN+rVV10": 0.67, "optB88-vdW": 0.65, "RPBE": 0.86}, {"member": "Al₃Ti(110)", "rev-vdW-DF2": 1.23, "r²SCAN+rVV10": 1.33, "optB88-vdW": 1.22, "RPBE": 1.21}, {"member": "C49-TiSi₂(021)", "rev-vdW-DF2": 0.86, "r²SCAN+rVV10": 0.85, "optB88-vdW": 0.87, "RPBE": 0.94}, {"member": "C54-TiSi₂(111)", "rev-vdW-DF2": 1.06, "r²SCAN+rVV10": 1.08, "optB88-vdW": 1.1, "RPBE": 1.22}, {"member": "C54-TiSi₂(131)", "rev-vdW-DF2": 0.39, "r²SCAN+rVV10": 0.43, "optB88-vdW": 0.42, "RPBE": 0.39}, {"member": "Co(0001)", "rev-vdW-DF2": 0.79, "r²SCAN+rVV10": 0.74, "optB88-vdW": 0.88, "RPBE": 0.95}, {"member": "CoSi(100)", "rev-vdW-DF2": 0.52, "r²SCAN+rVV10": 0.48, "optB88-vdW": 0.62, "RPBE": 0.75}, {"member": "CoSi₂(110)", "rev-vdW-DF2": 0.9, "r²SCAN+rVV10": 0.68, "optB88-vdW": 1.13, "RPBE": 1.25}, {"member": "CoSi₂(111)", "rev-vdW-DF2": 0.98, "r²SCAN+rVV10": 0.94, "optB88-vdW": 1.01, "RPBE": 1.07}, {"member": "CsCl-type RuSi(110)", "rev-vdW-DF2": 1.3, "r²SCAN+rVV10": 1.29, "optB88-vdW": 1.4, "RPBE": 1.45}, {"member": "HfSi(210)", "rev-vdW-DF2": 0.49, "r²SCAN+rVV10": 0.5, "optB88-vdW": 0.56, "RPBE": 0.59}, {"member": "Ir(100)", "rev-vdW-DF2": 0.58, "r²SCAN+rVV10": 0.53, "optB88-vdW": 0.6, "RPBE": 0.69}, {"member": "Ir(111)", "rev-vdW-DF2": 0.76, "r²SCAN+rVV10": 0.73, "optB88-vdW": 0.86, "RPBE": 0.96}, {"member": "Ir(211)", "rev-vdW-DF2": 0.55, "r²SCAN+rVV10": 0.49, "optB88-vdW": 0.65, "RPBE": 0.64}, {"member": "IrAl(110)", "rev-vdW-DF2": 0.63, "r²SCAN+rVV10": 0.6, "optB88-vdW": 0.72, "RPBE": 0.78}, {"member": "Mo(110)", "rev-vdW-DF2": 0.29, "r²SCAN+rVV10": 0.28, "optB88-vdW": 0.37, "RPBE": 0.39}, {"member": "Mo₃Si(110)", "rev-vdW-DF2": 1.01, "r²SCAN+rVV10": 1.07, "optB88-vdW": 1.12, "RPBE": 1.26}, {"member": "NbSi₂(10-12)", "rev-vdW-DF2": 1.02, "r²SCAN+rVV10": 1.05, "optB88-vdW": 1.06, "RPBE": 1.19}, {"member": "Ni(111)", "rev-vdW-DF2": 0.81, "r²SCAN+rVV10": 0.84, "optB88-vdW": 0.92, "RPBE": 1.05}, {"member": "NiAl(110)", "rev-vdW-DF2": 1.07, "r²SCAN+rVV10": 1.03, "optB88-vdW": 1.15, "RPBE": 1.2}, {"member": "NiSi(010)", "rev-vdW-DF2": 0.78, "r²SCAN+rVV10": 0.78, "optB88-vdW": 0.78, "RPBE": 0.82}, {"member": "NiSi(111)", "rev-vdW-DF2": 1.21, "r²SCAN+rVV10": 1.27, "optB88-vdW": 1.21, "RPBE": 1.23}, {"member": "Ni₂Al₃(10-11)", "rev-vdW-DF2": 1.01, "r²SCAN+rVV10": 1.05, "optB88-vdW": 1.03, "RPBE": 1.1}, {"member": "Pt(111)", "rev-vdW-DF2": 0.84, "r²SCAN+rVV10": 0.91, "optB88-vdW": 0.86, "RPBE": 0.85}, {"member": "Rh(100)", "rev-vdW-DF2": 0.47, "r²SCAN+rVV10": 0.42, "optB88-vdW": 0.55, "RPBE": 0.6}, {"member": "Rh(111)", "rev-vdW-DF2": 0.73, "r²SCAN+rVV10": 0.73, "optB88-vdW": 0.83, "RPBE": 0.9}, {"member": "Rh(211)", "rev-vdW-DF2": 0.16, "r²SCAN+rVV10": 0.14, "optB88-vdW": 0.26, "RPBE": 0.28}, {"member": "RhAl(110)", "rev-vdW-DF2": 0.84, "r²SCAN+rVV10": 0.85, "optB88-vdW": 0.91, "RPBE": 1.01}, {"member": "Ru(0001)", "rev-vdW-DF2": 0.7, "r²SCAN+rVV10": 0.73, "optB88-vdW": 0.79, "RPBE": 0.85}, {"member": "Ru(10-11)", "rev-vdW-DF2": 0.22, "r²SCAN+rVV10": 0.16, "optB88-vdW": 0.32, "RPBE": 0.36}, {"member": "Ru(10-15)", "rev-vdW-DF2": 0.08, "r²SCAN+rVV10": 0.06, "optB88-vdW": 0.16, "RPBE": 0.28}, {"member": "RuAl(100)", "rev-vdW-DF2": 1.04, "r²SCAN+rVV10": 1.31, "optB88-vdW": 0.91, "RPBE": 0.99}, {"member": "RuAl(110)", "rev-vdW-DF2": 0.62, "r²SCAN+rVV10": 0.58, "optB88-vdW": 0.67, "RPBE": 0.8}, {"member": "ScSi(010)", "rev-vdW-DF2": 0.83, "r²SCAN+rVV10": 0.89, "optB88-vdW": 0.82, "RPBE": 0.86}, {"member": "TiN(100)", "rev-vdW-DF2": 1.19, "r²SCAN+rVV10": 1.18, "optB88-vdW": 1.27, "RPBE": 1.51}, {"member": "TiSi(210)", "rev-vdW-DF2": 0.37, "r²SCAN+rVV10": 0.37, "optB88-vdW": 0.44, "RPBE": 0.45}, {"member": "W(110)", "rev-vdW-DF2": 0.32, "r²SCAN+rVV10": 0.3, "optB88-vdW": 0.39, "RPBE": 0.4}, {"member": "ZrSi₂(021)", "rev-vdW-DF2": 0.89, "r²SCAN+rVV10": 0.96, "optB88-vdW": 0.96, "RPBE": 1.12}, {"member": "hexagonal MoSi₂(10-11)", "rev-vdW-DF2": 1.28, "r²SCAN+rVV10": 1.37, "optB88-vdW": 1.34, "RPBE": 1.56}, {"member": "tetragonal MoSi₂(110)", "rev-vdW-DF2": 0.61, "r²SCAN+rVV10": 0.57, "optB88-vdW": 0.73, "RPBE": 0.9}, {"member": "tetragonal WSi₂(112)", "rev-vdW-DF2": 0.52, "r²SCAN+rVV10": 0.56, "optB88-vdW": 0.51, "RPBE": 0.37}, {"member": "γ-TiAl(110)", "rev-vdW-DF2": 1.04, "r²SCAN+rVV10": 1.11, "optB88-vdW": 1.04, "RPBE": 1.1}, {"member": "η₂-CuAl(001)", "rev-vdW-DF2": 1.07, "r²SCAN+rVV10": 1.24, "optB88-vdW": 1.05, "RPBE": 1.23}, {"member": "θ-CuAl₂(001)", "rev-vdW-DF2": 0.91, "r²SCAN+rVV10": 1.09, "optB88-vdW": 0.89, "RPBE": 0.9}, {"member": "θ-CuAl₂(101)", "rev-vdW-DF2": 1.16, "r²SCAN+rVV10": 1.24, "optB88-vdW": 1.16, "RPBE": 1.13}], "agreement": {"margin": 0.05, "all methods but RPBE": {"on_each_member's_sign": {"agree": 45, "disagree": 0}, "on_each_pair's_order": {"agree": 805, "disagree": 41, "too_close_to_tell": 144}}, "all methods": {"on_each_member's_sign": {"agree": 45, "disagree": 0}, "on_each_pair's_order": {"agree": 750, "disagree": 67, "too_close_to_tell": 173}}, "r²SCAN+rVV10 against rev-vdW-DF2": {"on_each_member's_sign": {"agree": 45, "disagree": 0}, "on_each_pair's_order": {"agree": 854, "disagree": 11, "too_close_to_tell": 125}, "mean_difference": 0.0164, "mean_absolute_difference_as_percent_of_the_mean_size": 7.0, "mean_absolute_difference_in_changes_between_members_as_percent_of_their_mean_size": 22.0}, "optB88-vdW against rev-vdW-DF2": {"on_each_member's_sign": {"agree": 45, "disagree": 0}, "on_each_pair's_order": {"agree": 848, "disagree": 8, "too_close_to_tell": 134}, "mean_difference": 0.0544, "mean_absolute_difference_as_percent_of_the_mean_size": 8.2, "mean_absolute_difference_in_changes_between_members_as_percent_of_their_mean_size": 16.7}, "RPBE against rev-vdW-DF2": {"on_each_member's_sign": {"agree": 45, "disagree": 0}, "on_each_pair's_order": {"agree": 800, "disagree": 24, "too_close_to_tell": 166}, "mean_difference": 0.127, "mean_absolute_difference_as_percent_of_the_mean_size": 17.9, "mean_absolute_difference_in_changes_between_members_as_percent_of_their_mean_size": 32.4}}}]}